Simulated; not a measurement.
{"formula": "Ca8Ag2Bi", "space_group": "C2/m", "property": "vacancy", "of": {"defect": "Ag vacancy", "charge": 0}, "method": {"name": "r²SCAN supercell, relaxed in a fixed cell", "program": "dft", "known_error": "In 25 pure metals the vacancy's energy was 0.3 eV from the measured one on average and up to 1.1 eV off; no alloy or metallic compound was checked, and of magnetic compounds only two oxides, whose O vacancies were 0.3 and 0.9 eV too high."}, "notes": ["The values leave out spin–orbit coupling."], "structure": {"cell": {"a": 9.449, "b": 14.168, "c": 5.746, "beta": 104.97}, "sites": [["Ca", "4g", 0, 0.2375, 0], ["Ca", "4i", 0.3803, 0, 0.1941], ["Ca", "8j", 0.2013, 0.1307, 0.5913], ["Ag", "4h", 0, 0.3135, 0.5], ["Bi", "2a", 0, 0, 0]], "relaxed_in": "r²SCAN", "starting_structure": "a calculated one from the Alexandria database"}, "values": {"formation_energy_with_its_atom_put_in_its_element_eV": null, "element_as": null, "change_of_net_moment_muB": null}, "ground_state": {"method": "r²SCAN", "program": "dft", "energy_above_hull_meV_per_atom": 105, "magnetic_order": "none"}, "notes_on_the_results": {"notes": ["Its energy isn't settled. Of the 44 atoms over 5.1 Å away, it moves 23 by more than the 0.5 Å that is allowed. The largest such move is Ca's 1.05 Å, so the supercell may be too small for it, or the crystal unstable. The crystal itself has a lower form, into which the defect lets it relax. With the atom put back, the supercell of 55 atoms relaxes to 14 meV per atom under the crystal, or 0.75 eV in all. There Ca has moved furthest, by 1.00 Å, and to within 0.1 Å the space group is C2. In a supercell of 55 atoms that repeats every 12.3 Å, the calculation gave 0.89 eV for the vacancy, against fcc Ag (space group Fm-3m). The vacancy is set against the supercell relaxed without it, which lies 0.75 eV under the undistorted crystal. The cell's net moment changed by 2.27 μB. A lone vacancy's energy in this crystal may be very different, so nothing here counts as a value. A learned potential (PET-OMat) finds the crystal itself ready to distort, as DFT does, so DFT started from the undistorted crystal. Other minima weren't looked for, and one may be lower."]}, "run_times": {"this_property": ["The learned potential PET-OMat, relaxations of a supercell with a vacancy (54 atoms, 1 defect position): 1.7 min on 16 vCPUs (AMD EPYC).", "r²SCAN relaxation in a fixed cell, 3 runs (8 k-points): from 42 s (55 atoms, 8 steps) to 6.8 min (54 atoms, spin-polarised, 4 steps) on 16 vCPUs, summing to 11 min.", "r²SCAN single point, 7 runs: from 67 s (11 atoms, 400 k-points) to 41 min (54 atoms, 80 k-points, spin-polarised) on 16 vCPUs (Intel Xeon), summing to 72 min.", "r²SCAN single point (11 atoms, 40 k-points): 13 s on 4 vCPUs (Intel Xeon).", "Together these used 23 vCPU-hours.", "Its runs, timed or not, include those on the perfect crystal, but not any shared ones behind its element's energy."]}}